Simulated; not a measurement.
{"formula": "UO2(IO3)2", "space_group": "P2_1/c", "property": "large polarons", "method": {"name": "r²SCAN, by Fröhlich's model and Feynman's solution of it, from the band masses, the Born charges and the vibrations at Γ", "program": "dft", "known_error": "In our tests on six simple semiconductors and halides, the electrons' coupling lay within 20% of the value that follows from measurements in five (listed by Devreese, arXiv:cond-mat/0004497) and was half of it in CuCl (whose measured phonon we took from memory), and holes, edges of d or f bands and compounds of Pb, Bi or Po weren't tested."}, "notes": ["Spin–orbit coupling is left out. Where an edge is made of the levels of U or I, other than s levels, it can change that carrier's mass severalfold, and the other values change with the mass.", "Masses are in electron masses, at the polar phonons' energy from each band edge, and α is the Fröhlich coupling. The model leaves out short-range forces, which can trap a carrier whatever its α.", "Here k is in the reciprocal vectors of the cell that is given.", "The remaining notes are on the crystal's structure and ground state.", "Where empty 5f levels set the gap, that in r²SCAN can be far narrower than a hybrid functional's, and we haven't tested it against measurement.", "With spin–orbit coupling a gap in r²SCAN is usually too narrow, so it needn't be nearer the real one than the gap without."], "caution": "Some of these results are doubtful; see the notes after them.", "structure": {"cell": {"a": 4.247, "b": 16.581, "c": 5.731, "beta": 117.58}, "sites": [["U", "2a", 0, 0, 0], ["I", "4e", 0.4011, 0.162, 0.7202], ["O", "4e", 0.1635, 0.6306, 0.7439], ["O", "4e", 0.1816, 0.0554, 0.3013], ["O", "4e", 0.4214, 0.0642, 0.8883], ["O", "4e", 0.4443, 0.7261, 0.4964]], "relaxed_in": "r²SCAN", "starting_structure": "a measured one from the Crystallography Open Database"}, "values": {"electron_frohlich_coupling": null, "electron_polaron_binding_meV": null, "electron_polaron_mass_m_e": null, "hole_frohlich_coupling": null, "hole_polaron_binding_meV": null, "hole_polaron_mass_m_e": null, "mean_longitudinal_polar_phonon_meV": null}, "ground_state": {"method": "r²SCAN", "program": "dft", "energy_above_hull_meV_per_atom": 0, "magnetic_order": "none"}, "notes_on_the_results": {"notes": ["A polar vibration is so soft that the coupling depends on small errors in the forces. The lowest polar one lies at 29 cm⁻¹, and its kinetic energy is 53% U, 26% I and 21% O. Adding (2.5 meV)² to the square of each vibration's energy changes the coupling by more than our limit of 8%.", "ε∞ is 4.20 and ε₀ is 13.5, and 1/ε∞ − 1/ε₀, as a mean over directions, is 0.161. The longitudinal polar modes that screen most lie between 7 and 114 meV. One mean stands for them only roughly. Of all this, only ε∞ counts as a value.", "Electrons, at the zone-boundary point k = (0, 0.5, 0.5): the conductivity mass is 7.9, and α uses ⟨√m⟩² = 17, over 2 bands. Summed over the polar modes, α is 15.64, and with a mean phonon of 35 meV the length √(ħ/2mω) is 2.5 Å. The polaron is bound by 1020 meV, and its mass is 39000. With the band's anisotropy, the coupling is taken to add to the polaron's mass as α = 22.81 would in a round band. The bands' mixing, which is left out, would make the polaron heavier. By direction and band, the masses run from about 3.2 to 130 or more, so one mass stands for them only roughly. The polaron's binding and mass are unsure, since so strongly coupled a carrier may well trap itself and hop, which a large polaron's model doesn't describe. None of these numbers for the electrons counts as a value, since they rest on that soft vibration, and since in r²SCAN another valley at a point near k = (0.43, 0, −0.22), or a flat stretch of the band, lies within 0.05 eV of their edge, and the model leaves that out.", "Holes, at Γ: the conductivity mass is 5.0, and α uses ⟨√m⟩² = 6.2. Summed over the polar modes, α is 8.60, and with a mean phonon of 38 meV the length √(ħ/2mω) is 4.0 Å. The polaron is bound by 412 meV, and its mass is 930. With the band's anisotropy, the coupling is taken to add to the polaron's mass as α = 11.05 would in a round band. By direction and band, the masses run from about 2.2 to 14 or more, so one mass stands for them only roughly. The polaron's binding and mass are unsure, since so strongly coupled a carrier may well trap itself and hop, which a large polaron's model doesn't describe. None of these numbers for the holes counts as a value, since they rest on that soft vibration."]}, "run_times": {"this_property": ["r²SCAN DFPT Γ-point phonons, permittivity and Born charges with their ground state (22 atoms, 40 k-points, 96-point k-mesh for the field's response in a reduced basis): 22 min on 16 vCPUs (Intel Xeon).", "r²SCAN single point with band energies, 4 runs (22 atoms, 24 k-points): from 16 s (bands at 29 k-points) to 33 s (bands at 105 k-points) on 16 vCPUs (Intel Xeon), summing to 1.7 min.", "r²SCAN single point with band energies (22 atoms, 24 k-points, bands at 6 k-points): 28 s on 4 vCPUs (Intel Xeon).", "Together these used 6.4 vCPU-hours."]}}